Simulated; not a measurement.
{"material": "amorphous Ti₆₄Ni₃₆", "nominal_atomic_percent": {"Ni": 36.0, "Ti": 64.0}, "how_its_cells_were_made": "The learned potential PET-MAD-S 1.6 cooled 6 melts of about 100 atoms (starting temperature 1400 to 1700 K) at 11 to 14 K/ps, with its pressure corrected to DFT's, to 45% of their starting temperature, and then to 300 K in a few ps. VASP, in r²SCAN at one k-point, without spin, then relaxed each glass's atoms and volume at 0 K. So fast a quench leaves more disorder than a real glass has, and the composition may really crystallise or unmix.", "cell": "Number 3 of 6. One cell's values scatter about the glass's.", "atoms_in_the_cell": {"Ni": 36, "Ti": 64}, "structure": {"method": "A learned potential's quench, relaxed in r²SCAN by VASP.", "cubic_cell_side_angstrom": 11.321, "positions_angstrom": {"Ni": [[6.63, 8.05, 9.28], [0.25, 0.56, 3.79], [5.54, 5.61, 1.11], [5.26, 5.94, 9.87], [0.34, 7.15, 2.51], [9.61, 8.73, 2.7], [6.71, 4.09, 10.97], [4.41, 6.36, 5.3], [8.26, 8.17, 4.64], [1.76, 6.99, 9.73], [5.62, 0.38, 3.65], [9.98, 2.25, 3.2], [5.76, 3.23, 1.79], [0.82, 5.8, 0.39], [3.02, 4.26, 4.93], [8.19, 0.29, 11.19], [6.01, 10.78, 1.24], [0.34, 1.79, 1.39], [3.58, 3.91, 2.34], [1.61, 9.83, 10.11], [9.18, 4.61, 11.2], [6.82, 10.35, 5.37], [0.6, 6.14, 7.67], [3.78, 8.42, 6.71], [6.74, 3.17, 4.27], [10.4, 8.61, 7.29], [4.33, 7.31, 2.62], [0.36, 5.3, 4.35], [9.72, 1.24, 8.57], [2.66, 0.27, 3.69], [8.97, 7.48, 9.23], [9.32, 2.31, 0.89], [0.83, 1.94, 8.22], [11.08, 9.24, 0.83], [2.1, 6.46, 5.74], [7.1, 0.85, 8.8]], "Ti": [[5.68, 3.53, 8.66], [8.3, 2.69, 9.89], [6.27, 10.16, 10.26], [10.76, 0.01, 10.69], [5.72, 9.79, 7.56], [9.59, 3.91, 4.84], [7.38, 5.73, 5.32], [1.86, 3.57, 0.82], [4.1, 9.96, 2.54], [7.28, 1.49, 2.06], [7.85, 5.21, 8.46], [5.72, 8.26, 4.74], [8.01, 4.44, 2.11], [10.85, 4.34, 2.09], [8.75, 10.03, 9.12], [9.86, 6.86, 0.9], [1.24, 10.24, 5.62], [0.65, 9.55, 3.12], [9.45, 6.33, 3.62], [8.31, 11.31, 6.94], [9.78, 10.18, 4.9], [5.37, 4.09, 6.07], [4.18, 3.55, 10.92], [8.19, 1.24, 4.56], [3.99, 8.17, 9.45], [7.46, 10.07, 3.06], [2.19, 1.47, 10.26], [0.06, 7.72, 5.11], [1.42, 2.75, 3.6], [5.67, 6.81, 7.39], [1.75, 4.34, 9.41], [1.05, 4.13, 6.35], [8.46, 9.17, 0.39], [5.37, 5.18, 3.44], [7.18, 7.3, 2.35], [3.36, 5.66, 7.77], [3.34, 2.86, 7.46], [10.59, 5.72, 9.65], [1.99, 1.35, 6.01], [3.35, 6.03, 0.11], [7.43, 6.48, 10.99], [11.3, 10.83, 7.92], [4.68, 0.89, 8.97], [10.33, 3.58, 8.01], [1.65, 8.28, 7.62], [4.11, 10.67, 5.44], [2.8, 10.74, 8.06], [9.78, 6.03, 6.67], [6.0, 1.64, 11.06], [5.7, 1.33, 6.41], [2.32, 5.84, 2.95], [5.23, 8.17, 0.59], [7.98, 8.27, 6.96], [11.02, 8.5, 9.79], [11.03, 2.97, 10.57], [3.77, 10.52, 11.02], [7.91, 2.86, 6.95], [10.6, 1.5, 5.9], [4.29, 2.3, 4.17], [2.81, 8.29, 4.33], [3.79, 1.4, 1.52], [2.11, 8.27, 0.83], [1.64, 11.12, 1.29], [9.81, 0.04, 2.08]]}}, "density": {"method": "The volume that VASP's r²SCAN gave after the learned potential's quench.", "known_error": "Against 31 measured amorphous metals it was 3% high on average, and its root-mean-square error in a change was 9%.", "g_per_cm3": 5.92}, "resistivity": {"method": "Calculated by the Kubo–Greenwood formula, in r²SCAN without spin, by our plane-wave PAW DFT code, at 500 eV on a shifted 3×3×3 mesh. The formula's delta function is broadened to a half-width of 0.1 eV at 1/e of its height. The conductivity is averaged over the axes. The structure is VASP's relaxed one, with no thermal motion, so the temperature enters only by the Fermi function. Spin–orbit coupling, localisation beyond the cell, and a real sample's impurities, voids and surfaces are left out.", "known_error": "It narrowly missed our bar on 93 measured amorphous metals with under 40% of Mn, Fe and Co. It was about 10% low on average, and the root-mean-square error of the logarithm was 26% (32% among films), against 53% for one constant. By a split made afterwards, the 71 that are based on transition metals give 21% against 28%, with 83% of clearly different pairs in the right order, where our bar is 85%. All ten that measure over 300 µΩ cm came out at 0.4 to 0.7 of that. Only one of the 93 held nitrogen, and none was a boride or phosphide of an early transition metal.", "at_300_k_microohm_cm": 196.0, "at_other_broadenings_microohm_cm": {"0.05 eV": 205.0, "0.2 eV": 182.0, "0.4 eV": 168.0}, "notes_on_the_results": {"cautions": ["Among the checked alloys that were calculated at 100 to 200 µΩ cm, one constant did as well as this method (22%), so a small difference from another such alloy may not be real."]}}, "density_of_states": {"method": "Our sums over the same levels, in r²SCAN without spin, by our plane-wave PAW DFT code, each broadened by exp(−x²/s²) with s = 0.15 eV, and counting both spins.", "known_error": "It wasn't checked against measurements. A measured Sommerfeld coefficient is larger than the bare one, by the electrons' coupling to vibrations and spins.", "at_the_fermi_level_per_ev_and_atom": 1.0}, "run_times": ["r²SCAN ground state and Kubo–Greenwood sums in our DFT code (100 atoms): 340 s on 16 vCPUs (AMD EPYC)."]}